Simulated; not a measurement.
{"material": "3 layers of MoS₂, stacked as AbA BcB AbA, with added electrons or holes", "series": ["3 layers of MoS₂, stacked as AbA BcB AbA: the density of added electrons changes"], "method": "Plane-wave PAW DFT in VASP, for free-standing layers, in r²SCAN+rVV10, rev-vdW-DF2, rev-vdW-DF2 with spin–orbit coupling and LDA at 380 eV and 27×27 k-points. Each method's structures were relaxed with no field or carriers, and their atoms are held, so only the electrons respond. Electrons are added, or for a negative density taken away, with Fermi–Dirac fillings at 300 K and a truncated Coulomb interaction. So their field is the same on both sides, as between two distant, equal gates. A point is null where that field would pull the electrons out into the vacuum. Energies are the electrons' free energies. There is no magnetism, and spin–orbit coupling only where it's named, though it can decide which valleys the carriers fill. VASP's BRMIX warning comes at the first mixing, since the runs start from neutral atoms. With added electrons, the band edge is also sought between the k-points, every 0.02 Å⁻¹ along the lines of symmetry. Each layer's type of structure is assumed, and it may never have been made in that form. The FFT grids are set by hand, so that compared runs share them, and VASP warns wherever one is under its accurate size.", "definitions": "A stacking's letters are its planes' sites from the bottom, with capitals for the anions and a space between layers. The potential's step is the electrostatic potential in the vacuum above less that below, and so is positive where the dipole points up. With carriers, each side's sloping potential is carried on to the plane midway between the outermost atoms. Each list runs over the stated points.", "known_errors": ["Against measurements, r²SCAN+rVV10's mean absolute error, as a share of their mean, is 38% for the steps of MoS₂'s and WSe₂'s bilayers with up to 5×10¹² carriers/cm² (Deb et al., arXiv:2206.12215; 9 values, mostly too high; 82% in changes between like cases, with 8 of 13 the right way; mark missed). The marks are our own, and were set beforehand. In rev-vdW-DF2 with spin–orbit coupling the error is 52%, with 13 of those changes the right way. Those devices had one gate, where this calculation has two, and their authors warn that the probe underestimates the step under a gate.", "With the atoms held, the lattice's own response is missing."], "added_electrons_1e13_per_cm2": [-3, -1, -0.3, 0, 0.3, 1, 3], "stack": {"potential's_step_mV": {"r²SCAN+rVV10": [0.0, 0.0, 0.0, 0.0, 0.0, 0.0, 0.0], "rev-vdW-DF2": [0.0, 0.0, 0.0, 0.0, 0.0, 0.0, 0.0], "rev-vdW-DF2 with spin–orbit coupling": [0.0, 0.0, 0.0, 0.0, 0.0, 0.0, 0.0], "LDA": [0.0, 0.0, 0.0, 0.0, 0.0, 0.0, 0.0]}, "carriers'_share_on_each_layer_from_the_bottom": {"r²SCAN+rVV10": [[0.23, 0.53, 0.23], [0.21, 0.58, 0.21], [0.2, 0.6, 0.2], null, [0.44, 0.12, 0.44], [0.44, 0.11, 0.44], [0.45, 0.1, 0.45]], "rev-vdW-DF2": [[0.22, 0.55, 0.22], [0.2, 0.59, 0.2], [0.2, 0.61, 0.2], null, [0.31, 0.38, 0.31], [0.32, 0.36, 0.32], [0.34, 0.31, 0.34]], "rev-vdW-DF2 with spin–orbit coupling": [[0.22, 0.55, 0.22], [0.2, 0.59, 0.2], [0.2, 0.61, 0.2], null, [0.31, 0.38, 0.31], [0.32, 0.36, 0.32], [0.34, 0.31, 0.34]], "LDA": [[0.21, 0.57, 0.21], [0.2, 0.6, 0.2], [0.2, 0.61, 0.2], null, [0.31, 0.38, 0.31], [0.32, 0.37, 0.32], [0.33, 0.34, 0.33]]}, "Fermi_level_over_the_carriers'_band_edge_meV": {"r²SCAN+rVV10": [-84.0, -17.0, 25.0, null, -52.0, -17.0, 23.0], "rev-vdW-DF2": [-82.0, -16.0, 26.0, null, -73.0, -41.0, -9.0], "rev-vdW-DF2 with spin–orbit coupling": [-83.0, -16.0, 26.0, null, -58.0, -24.0, 11.0], "LDA": [-92.0, -20.0, 23.0, null, -70.0, -37.0, -3.0]}}, "r²SCAN+rVV10_structure_of_the_stack": {"cell_A": [[2.7463, -1.5856, 0.0], [2.7463, 1.5856, 0.0], [0.0, 0.0, 30.0]], "fractional_positions": {"S": "0.0000 0.0000 0.2407; 0.0000 0.0000 0.3446; 0.3333 0.3333 0.4481; 0.3333 0.3333 0.5519; 0.0000 0.0000 0.6554; 0.0000 0.0000 0.7593", "Mo": "0.3333 0.3333 0.2927; 0.6667 0.6667 0.5000; 0.3333 0.3333 0.7073"}}, "run_times": ["r²SCAN+rVV10 relaxation in VASP, 2 runs (3 atoms): 91 to 117 s each on 8 vCPUs (AMD EPYC).", "r²SCAN+rVV10 relaxation in VASP (9 atoms): 270 s on 16 vCPUs (Intel Xeon).", "r²SCAN+rVV10 single point with carriers in VASP, 4 runs (9 atoms): 142 to 247 s each on 32 vCPUs (AMD EPYC, Intel Xeon).", "r²SCAN+rVV10 single point and bands with carriers in VASP, 3 runs (9 atoms): 373 to 558 s each on 32 vCPUs (AMD EPYC, Intel Xeon).", "rev-vdW-DF2 relaxation in VASP, 2 runs (3 to 9 atoms): 71 to 264 s each on 8 vCPUs (AMD EPYC, Intel Xeon).", "rev-vdW-DF2 single point with carriers in VASP, 4 runs (9 atoms): 99 to 147 s each on 32 vCPUs (AMD EPYC).", "rev-vdW-DF2 single point and bands with carriers in VASP, 3 runs (9 atoms): 175 to 290 s each on 32 vCPUs (AMD EPYC, Intel Xeon).", "rev-vdW-DF2 single point with carriers and spin–orbit coupling in VASP, 4 runs (9 atoms): 669 to 977 s each on 32 vCPUs (AMD EPYC, Intel Xeon).", "rev-vdW-DF2 single point and bands with carriers and spin–orbit coupling in VASP, 3 runs (9 atoms): 722 to 1,527 s each on 32 vCPUs (AMD EPYC, Intel Xeon).", "LDA relaxation in VASP, 2 runs (3 to 9 atoms): 29 to 173 s each on 8 vCPUs (AMD EPYC, Intel Xeon).", "LDA single point with carriers in VASP, 4 runs (9 atoms): 57 to 104 s each on 32 vCPUs (AMD EPYC).", "LDA single point and bands with carriers in VASP, 3 runs (9 atoms): 147 to 220 s each on 32 vCPUs (AMD EPYC, Intel Xeon)."]}